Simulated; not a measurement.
{"material": "amorphous SiO₂/largely crystalline HfO₂ with an oxide layer of 75% Ba and 25% Pb", "family": "dipole layers between amorphous silica and largely crystalline hafnia", "design": {"dopant": "Pb", "codopant": "Ba", "share": 75}, "added_cations_1e14_per_cm2": {"Ba": 5.44, "Pb": 1.81}, "method": "Learned potentials made this structure. NEP89 quenched the two films, and PET-MAD relaxed them, and then, with every mass set to 25 u, melted the middle of the stack at 5000 K, held it at 3200 K for 4.5 ps, cooled it to 1400 K in 9 ps and then to 100 K, and relaxed it. r²SCAN at 500 eV (PAW, Γ point, dipole correction) then relaxed it for up to 12 steps, towards 0.12 eV/Å. Atoms tagged 0 stayed where the potentials put them, and those tagged 2 moved as one body. The undoped stacks' and crystalline oxides' values were calculated beforehand in the DFT code, with the same PAW files. A threshold shift is the vacuum step of a blank, which is the same stack with a layer of HfO₂, less this stack's.", "check_against_measurements": "This method missed its check: for six elements, differences between mean shifts were 0.32 V off, where 0.25 was allowed and predicting no change gives 0.44. That supports a large change's direction, and not its size. The other quantities are unchecked. No measured shift was compared for Ba. No measured shift was compared for Pb.", "limits": "There is no silicon channel, gate metal or fixed charge, and the layer was put at the interface by hand. The potentials have no explicit long-range electrostatics. PET-MAD's energies favour large dipoles more than r²SCAN's do, so it probably exaggerates differences between layers. The slab's free faces can set its gap. The melt's height is fixed by an assumed volume for each oxide, which the added thickness mostly repeats.", "note": "This is one small glass. Its step scatters from glass to glass by 0.6 to 1.2 V, depending on the layer, so only the mean of many is a prediction. A state's shares are as the DFT code divides it among the atoms, and another division would give other shares.", "zero_of_the_shifts": "The blank only adds HfO₂ to HfO₂, which should shift nothing, yet its vacuum step lies 0.26 ± 0.05 V from that of the stack with no layer, for an unknown cause. So the zero of these shifts is unsure by about that much, and those from the blank were mostly more negative than the measured ones.", "threshold_shift_of_all_cells_V": {"mean": -1.368, "standard_error": 0.085, "cells": 128, "mean_from_the_stack_with_no_layer": -1.103}, "r2SCAN": {"vacuum_step_hafnia_less_silica_eV": -0.363, "slab_gap_eV": 4.081, "highest_filled_state_shares": {"O": 0.74, "Si": 0.01, "Hf": 0.04, "Pb": 0.2, "Ba": 0.01}, "lowest_empty_state_shares": {"O": 0.65, "Si": 0.2, "Hf": 0.04, "Pb": 0.02, "Ba": 0.09}, "threshold_shift_V": -1.332, "largest_force_left_eV_per_angstrom": 0.098, "dopants": {"Ba": {"effective_coordination_number": 5.91, "oxygen_bond_angstrom": 2.754, "share_of_its_oxygens_on_Si": 0.41, "share_of_its_oxygens_on_Hf": 0.62}, "Pb": {"effective_coordination_number": 3.07, "oxygen_bond_angstrom": 2.331, "share_of_its_oxygens_on_Si": 0.43, "share_of_its_oxygens_on_Hf": 0.57}}, "Si_O_Si_bridges": 44, "oxygens_on_one_Si": 8, "O_O_bonds": 0}, "structure_from_the_learned_potentials": {"cell_angstrom": [10.5, 10.5, 30.0], "elements": "O O O O O Si Si O O O O O O O Si O O Si O O O Si Si Si Si O O Si O O O Si O Si O O O O O O O Si O O O Si O Si O O Si Si O O Si O Si O O Si Si O O O Si O Si O O Si O Si O O O O Hf Hf O Hf Hf O O O O O O O O Hf O O Hf Hf O Hf O Hf Hf O O O Hf O Hf Hf O Hf O Hf O O O O Hf O Hf Hf O Hf O Hf O Hf O O O O O O O O O O O O O O O Hf Hf Hf O O Pb Ba Ba O Ba Ba O O O Ba O Ba O O Pb O", "tags": "0001000011000001111000010111010011111001001001101011111011010011100111102112122122111112222121222111112112221121221212221112111222121122212121121111111111111111", "positions_angstrom": [[8.595, 2.858, 5.342], [7.49, 2.323, 7.652], [4.572, 2.184, 7.936], [5.357, 8.724, 11.697], [8.938, 7.068, 8.593], [7.246, 3.088, 6.243], [4.482, 1.883, 6.347], [7.182, 4.684, 6.525], [7.595, 3.167, 11.625], [3.134, 1.251, 9.684], [0.291, 10.341, 8.006], [3.583, 8.041, 5.89], [9.866, 8.601, 6.3], [5.073, 6.066, 6.454], [10.054, 2.414, 5.944], [9.836, 4.695, 11.502], [4.069, 10.458, 12.948], [4.049, 2.629, 9.424], [3.465, 4.172, 9.686], [5.875, 2.416, 5.663], [7.478, 7.368, 6.492], [3.532, 6.531, 6.494], [8.811, 2.454, 8.574], [6.223, 9.531, 10.588], [6.568, 6.095, 7.028], [8.685, 3.852, 9.34], [0.262, 9.743, 12.924], [1.133, 4.439, 14.114], [2.935, 6.519, 8.014], [3.121, 7.919, 12.965], [10.207, 0.818, 5.606], [3.209, 9.513, 6.478], [0.048, 3.271, 13.817], [7.474, 8.614, 13.978], [8.563, 8.606, 15.177], [2.618, 3.924, 14.336], [9.033, 1.178, 9.506], [2.65, 5.409, 5.68], [6.499, 6.269, 8.65], [5.3, 2.532, 10.496], [4.184, 0.282, 6.102], [2.167, 3.931, 6.221], [1.328, 5.796, 10.087], [8.343, 9.506, 8.119], [10.048, 2.59, 7.554], [7.628, 6.901, 9.604], [1.255, 5.579, 12.873], [9.527, 10.202, 9.016], [7.71, 5.813, 10.823], [0.786, 3.398, 5.518], [3.81, 9.05, 12.114], [9.85, 8.912, 11.927], [9.86, 9.438, 10.379], [5.195, 10.022, 9.432], [0.478, 5.879, 11.498], [2.064, 4.099, 7.856], [3.564, 10.164, 9.429], [2.987, 9.392, 10.74], [1.741, 9.798, 5.882], [8.42, 4.342, 10.823], [8.673, 8.107, 7.324], [3.147, 9.31, 8.08], [10.271, 7.312, 11.723], [6.891, 0.453, 11.104], [5.29, 0.531, 13.922], [3.262, 2.797, 5.816], [2.335, 5.307, 8.926], [7.231, 8.365, 10.118], [5.956, 1.809, 13.074], [6.412, 1.975, 11.518], [4.526, 1.039, 15.207], [0.245, 10.005, 6.416], [3.992, 2.783, 24.592], [7.536, 5.043, 16.392], [5.424, 6.253, 21.073], [1.551, 2.782, 24.652], [0.695, 1.164, 20.456], [2.7, 4.531, 24.226], [9.2, 8.031, 22.638], [1.057, 4.336, 17.227], [0.112, 6.281, 23.128], [9.241, 9.786, 24.588], [2.594, 2.421, 20.74], [0.608, 0.128, 15.813], [4.601, 4.404, 19.358], [5.241, 9.95, 21.044], [0.339, 9.742, 21.016], [9.24, 2.786, 24.59], [6.799, 2.783, 24.645], [2.699, 1.031, 24.225], [6.48, 1.034, 22.827], [3.514, 7.494, 15.701], [7.946, 4.533, 24.219], [2.983, 4.478, 20.435], [1.55, 9.78, 24.651], [0.113, 2.783, 23.122], [9.203, 1.04, 22.634], [9.804, 4.644, 20.153], [0.74, 1.19, 17.415], [7.767, 3.486, 19.373], [1.969, 0.679, 18.992], [6.965, 8.464, 19.938], [2.699, 8.03, 24.228], [2.817, 6.612, 20.09], [1.264, 8.057, 19.926], [5.361, 6.284, 23.118], [6.476, 4.534, 22.828], [7.947, 8.032, 24.22], [2.038, 2.595, 16.97], [8.257, 3.53, 17.387], [3.952, 1.034, 22.64], [0.529, 5.321, 15.408], [6.8, 6.284, 24.643], [3.993, 9.786, 24.597], [8.563, 7.653, 20.663], [3.951, 8.037, 22.641], [3.762, 0.74, 20.25], [7.949, 1.034, 24.217], [1.228, 1.032, 22.836], [0.115, 9.781, 23.121], [0.073, 6.394, 20.979], [6.282, 4.456, 20.432], [5.631, 2.723, 21.095], [5.362, 2.783, 23.119], [7.242, 2.049, 16.603], [10.31, 2.884, 21.047], [4.916, 1.104, 18.768], [1.226, 4.534, 22.84], [1.552, 6.281, 24.658], [3.995, 6.284, 24.594], [2.809, 5.207, 17.289], [6.8, 9.784, 24.646], [8.016, 5.781, 20.358], [3.011, 9.228, 20.184], [9.197, 4.539, 22.635], [3.948, 4.537, 22.638], [9.241, 6.282, 24.599], [4.974, 7.634, 18.411], [1.228, 8.028, 22.839], [4.766, 8.057, 20.344], [5.361, 9.784, 23.122], [3.273, 7.047, 17.571], [9.892, 1.159, 18.967], [6.477, 8.034, 22.829], [4.842, 2.499, 16.962], [8.91, 1.082, 14.701], [7.475, 7.482, 17.371], [1.289, 4.367, 19.381], [2.08, 1.46, 14.006], [8.4, 5.333, 14.127], [9.718, 8.111, 19.207], [1.599, 8.01, 17.968], [6.617, 7.258, 14.039], [0.966, 8.192, 14.988], [10.005, 2.753, 16.705], [7.332, 0.832, 20.016], [6.523, 9.986, 14.154], [8.319, 8.845, 12.565], [4.294, 6.3, 14.04], [9.738, 4.925, 18.167]]}, "structure_after_r2SCAN": {"cell_angstrom": [10.5, 10.5, 30.0], "elements": "O O O O O Si Si O O O O O O O Si O O Si O O O Si Si Si Si O O Si O O O Si O Si O O O O O O O Si O O O Si O Si O O Si Si O O Si O Si O O Si Si O O O Si O Si O O Si O Si O O O O Hf Hf O Hf Hf O O O O O O O O Hf O O Hf Hf O Hf O Hf Hf O O O Hf O Hf Hf O Hf O Hf O O O O Hf O Hf Hf O Hf O Hf O Hf O O O O O O O O O O O O O O O Hf Hf Hf O O Pb Ba Ba O Ba Ba O O O Ba O Ba O O Pb O", "tags": "0001000011000001111000010111010011111001001001101011111011010011100111102112122122111112222121222111112112221121221212221112111222121122212121121111111111111111", "positions_angstrom": [[8.595, 2.858, 5.342], [7.49, 2.323, 7.652], [4.572, 2.184, 7.936], [5.382, 8.688, 11.673], [8.938, 7.068, 8.593], [7.246, 3.088, 6.243], [4.482, 1.883, 6.347], [7.182, 4.684, 6.525], [7.614, 3.154, 11.584], [3.136, 1.244, 9.67], [0.291, 10.341, 8.006], [3.583, 8.041, 5.89], [9.866, 8.601, 6.3], [5.073, 6.066, 6.454], [10.054, 2.414, 5.944], [9.856, 4.686, 11.492], [4.164, 10.444, 12.959], [4.056, 2.618, 9.432], [3.468, 4.164, 9.684], [5.875, 2.416, 5.663], [7.478, 7.368, 6.492], [3.532, 6.531, 6.494], [8.811, 2.454, 8.574], [6.235, 9.522, 10.58], [6.568, 6.095, 7.028], [8.708, 3.861, 9.322], [0.37, 9.701, 12.916], [1.287, 4.467, 14.078], [2.935, 6.519, 8.014], [3.19, 7.913, 12.994], [10.207, 0.818, 5.606], [3.209, 9.513, 6.478], [0.197, 3.3, 13.815], [7.612, 8.59, 13.974], [8.72, 8.667, 15.155], [2.796, 3.979, 14.2], [9.029, 1.178, 9.497], [2.65, 5.409, 5.68], [6.499, 6.269, 8.65], [5.299, 2.51, 10.507], [4.184, 0.282, 6.102], [2.167, 3.931, 6.221], [1.325, 5.782, 10.07], [8.343, 9.506, 8.119], [10.048, 2.59, 7.554], [7.633, 6.899, 9.608], [1.288, 5.615, 12.845], [9.527, 10.202, 9.016], [7.728, 5.806, 10.81], [0.786, 3.398, 5.518], [3.856, 9.045, 12.129], [9.925, 8.91, 11.921], [9.9, 9.46, 10.376], [5.204, 10.012, 9.421], [0.49, 5.879, 11.486], [2.064, 4.099, 7.856], [3.575, 10.156, 9.439], [3.019, 9.397, 10.763], [1.741, 9.798, 5.882], [8.438, 4.34, 10.81], [8.673, 8.107, 7.324], [3.147, 9.31, 8.08], [10.29, 7.308, 11.662], [6.906, 0.44, 11.081], [5.409, 0.494, 13.929], [3.262, 2.797, 5.816], [2.335, 5.307, 8.926], [7.25, 8.367, 10.1], [6.018, 1.792, 13.07], [6.439, 1.958, 11.512], [4.703, 1.005, 15.241], [0.245, 10.005, 6.416], [4.437, 2.775, 24.57], [7.859, 4.95, 16.419], [5.856, 6.243, 21.046], [1.996, 2.775, 24.631], [1.107, 1.144, 20.446], [3.145, 4.524, 24.205], [9.645, 8.024, 22.616], [1.453, 4.3, 17.194], [0.556, 6.273, 23.106], [9.686, 9.779, 24.567], [3.039, 2.415, 20.705], [0.897, 0.067, 15.83], [5.024, 4.393, 19.332], [5.672, 9.945, 21.019], [0.777, 9.717, 20.998], [9.685, 2.778, 24.569], [7.244, 2.776, 24.624], [3.144, 1.024, 24.204], [6.925, 1.026, 22.806], [3.854, 7.497, 15.682], [8.391, 4.526, 24.198], [3.413, 4.451, 20.423], [1.995, 9.772, 24.63], [0.558, 2.776, 23.101], [9.648, 1.032, 22.613], [10.241, 4.63, 20.126], [1.112, 1.152, 17.412], [8.205, 3.457, 19.401], [2.361, 0.649, 18.985], [7.398, 8.448, 19.91], [3.144, 8.023, 24.207], [3.246, 6.584, 20.025], [1.695, 8.034, 19.9], [5.806, 6.276, 23.096], [6.92, 4.526, 22.807], [8.392, 8.025, 24.199], [2.414, 2.543, 16.904], [8.648, 3.471, 17.413], [4.397, 1.026, 22.619], [0.785, 5.322, 15.419], [7.244, 6.277, 24.622], [4.438, 9.778, 24.576], [9.004, 7.653, 20.644], [4.396, 8.03, 22.62], [4.173, 0.708, 20.236], [8.394, 1.026, 24.196], [1.673, 1.025, 22.815], [0.56, 9.774, 23.1], [0.507, 6.383, 20.948], [6.71, 4.451, 20.418], [6.063, 2.719, 21.069], [5.807, 2.776, 23.098], [7.608, 1.946, 16.726], [10.775, 2.891, 21.028], [5.306, 1.057, 18.745], [1.671, 4.527, 22.819], [1.997, 6.274, 24.637], [4.44, 6.276, 24.573], [3.194, 5.177, 17.156], [7.245, 9.777, 24.624], [8.45, 5.788, 20.315], [3.456, 9.19, 20.136], [9.642, 4.532, 22.614], [4.393, 4.53, 22.617], [9.686, 6.275, 24.578], [5.394, 7.594, 18.371], [1.673, 8.02, 22.818], [5.215, 8.042, 20.307], [5.806, 9.777, 23.101], [3.676, 6.998, 17.552], [10.287, 1.148, 18.977], [6.922, 8.027, 22.808], [5.196, 2.467, 16.99], [9.131, 0.918, 14.789], [7.879, 7.426, 17.406], [1.723, 4.36, 19.326], [2.273, 1.509, 14.036], [8.581, 5.255, 14.133], [10.141, 8.104, 19.179], [2.012, 7.969, 17.941], [6.823, 7.195, 14.033], [1.267, 8.157, 15.0], [10.376, 2.678, 16.7], [7.734, 0.823, 19.998], [6.628, 9.938, 14.108], [8.398, 8.849, 12.537], [4.483, 6.28, 13.991], [10.13, 4.888, 18.137]]}, "run_times": ["melt and quench of 2 cells with the learned potential PET-MAD, 64 runs (160 atoms): 2,989 to 5,808 s each on 4 vCPUs (AMD EPYC, Intel Xeon).", "r²SCAN relaxation, 128 runs (160 atoms): 133 to 1,210 s each on 16 vCPUs (AMD EPYC, Intel Xeon).", "HSE06 single point, 4 runs (160 atoms): 426 to 1,100 s each on 16 vCPUs (AMD EPYC, Intel Xeon)."]}